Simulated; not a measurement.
{"series": "Interstitial C at the dislocations of AlN", "what_changes": "the dislocation", "about": "These values are gathered from the members' own records, and the series may have further members that aren't given here. A pair of members is compared in the methods that have both. The methods disagree on it if two put it in opposite orders, each by more than any stated margin, and it's otherwise too close to tell if one is within that margin. Signs are counted likewise. A percentage is null where the mean size is within the margin. Agreement between methods doesn't show that they're right.", "quantities": [{"quantity": "the binding energy at the best place found, with the Fermi level at mid-gap unless a note says otherwise, in eV (positive for attraction)", "methods_and_checks": ["Plane-wave PAW DFT, on periodic arrays of dislocations 1 to 4 nm apart. r²SCAN relaxed the structures, and the other methods are single points. This kind of calculation missed its small check against measurements. In Si, r²SCAN binds neutral O 44% and neutral B 90% more strongly than measured, and neutral Au 53% more weakly, though measurements average over sites. A weaker check of sites, mostly against images of nitride alloys, passed with 9 of 10: in eight cases in GaN, AlN and diamond (four from one experiment) r²SCAN puts the solute on the observed side of the core, as its size alone would, and in GaN it picks the dislocation that gathers more Al, but not the one that gathers more Mg. Binding energies in other hosts, and the charge levels, are unchecked."], "members": [{"member": "perfect basal screw dislocation (shuffle set)", "note": "Its charge is +1 at the core and +1 in the perfect crystal.", "r²SCAN": 3.69, "HSE06": 3.79, "dielectric-dependent r²SCAN hybrid": 3.86}, {"member": "threading edge (a-type) dislocation (4 ring)", "note": "Its charge is 0 at the core and +1 in the perfect crystal. Its record lists doubts.", "r²SCAN": 5.28, "HSE06": 5.13, "dielectric-dependent r²SCAN hybrid": 5.38}, {"member": "threading screw (c-type) dislocation", "note": "Its charge is 0 at the core and +1 in the perfect crystal. Its record lists doubts.", "r²SCAN": 6.13, "HSE06": 6.07, "dielectric-dependent r²SCAN hybrid": 6.09}, {"member": "threading mixed (a+c) dislocation", "note": "Its charge is 0 at the core and +1 in the perfect crystal. Its record lists doubts.", "r²SCAN": 4.94, "HSE06": 4.86, "dielectric-dependent r²SCAN hybrid": 4.81}], "agreement": {"margin": 0.03, "all methods": {"on_each_member's_sign": {"agree": 4, "disagree": 0}, "on_each_pair's_order": {"agree": 6, "disagree": 0}}, "HSE06 against r²SCAN": {"on_each_member's_sign": {"agree": 4, "disagree": 0}, "on_each_pair's_order": {"agree": 6, "disagree": 0}, "mean_difference": -0.0475, "mean_absolute_difference_as_percent_of_the_mean_size": 1.9, "mean_absolute_difference_in_changes_between_members_as_percent_of_their_mean_size": 10.1}, "dielectric-dependent r²SCAN hybrid against r²SCAN": {"on_each_member's_sign": {"agree": 4, "disagree": 0}, "on_each_pair's_order": {"agree": 6, "disagree": 0}, "mean_difference": 0.025, "mean_absolute_difference_as_percent_of_the_mean_size": 2.2, "mean_absolute_difference_in_changes_between_members_as_percent_of_their_mean_size": 13.6}}}]}